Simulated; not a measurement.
{"formula": "C12H19Cl3O2", "space_group": "P2_1", "property": "electric field gradients and quadrupole couplings", "method": {"name": "r²SCAN+rVV10", "program": "dft", "known_error": "In our tests on 74 crystals, 83 quadrupole couplings of various elements lay typically 10% from the measured ones, and within 25% four times in five, though small ones can be far off."}, "notes": ["The gradients are for atoms at rest. Vzz is the tensor's principal value of largest size. A coupling is the size of eQVzz/h, for the isotope's tabulated quadrupole moment Q (Stone, IAEA, INDC(NDS)-0833, 2021). A site's number counts its element's sites in the structure's order.", "Our tests had no ²H. Where water or a CH₃, NH₃ or NH₄ group turns, a measured coupling is an average, and can be far smaller.", "The remaining notes are on the crystal's structure and ground state.", "In a crystal of molecules, the gap in r²SCAN+rVV10 was typically 35 to 45% narrower than by G₀W₀ in our tests."], "caution": "Some of these results are doubtful; see the notes after them.", "values": {"sites": {"C1": {"Vzz_1e21_V_per_m2": -0.7, "asymmetry": 0.61}, "C2": {"Vzz_1e21_V_per_m2": 5.65, "asymmetry": 0.11}, "C3": {"Vzz_1e21_V_per_m2": -0.5, "asymmetry": 1.0}, "C4": {"Vzz_1e21_V_per_m2": -0.4, "asymmetry": 0.83}, "C5": {"Vzz_1e21_V_per_m2": 2.81, "asymmetry": 0.71}, "C6": {"Vzz_1e21_V_per_m2": -0.103, "asymmetry": 0.55}, "C7": {"Vzz_1e21_V_per_m2": 0.28, "asymmetry": 0.84}, "C8": {"Vzz_1e21_V_per_m2": -0.51, "asymmetry": 0.96}, "C9": {"Vzz_1e21_V_per_m2": -0.137, "asymmetry": 0.44}, "C10": {"Vzz_1e21_V_per_m2": -2.84, "asymmetry": 0.05}, "C11": {"Vzz_1e21_V_per_m2": 0.35, "asymmetry": 0.64}, "C12": {"Vzz_1e21_V_per_m2": 0.43, "asymmetry": 0.5}, "H1": {"Vzz_1e21_V_per_m2": 2.75, "asymmetry": 0.02, "isotope": "2H", "quadrupole_coupling_size_MHz": 0.19, "highest_NQR_line_MHz": 0.143}, "H2": {"Vzz_1e21_V_per_m2": 2.72, "asymmetry": 0.02, "isotope": "2H", "quadrupole_coupling_size_MHz": 0.188, "highest_NQR_line_MHz": 0.142}, "H3": {"Vzz_1e21_V_per_m2": 2.71, "asymmetry": 0.08, "isotope": "2H", "quadrupole_coupling_size_MHz": 0.187, "highest_NQR_line_MHz": 0.144}, "H4": {"Vzz_1e21_V_per_m2": 2.78, "asymmetry": 0.03, "isotope": "2H", "quadrupole_coupling_size_MHz": 0.192, "highest_NQR_line_MHz": 0.145}, "H5": {"Vzz_1e21_V_per_m2": 2.72, "asymmetry": 0.03, "isotope": "2H", "quadrupole_coupling_size_MHz": 0.188, "highest_NQR_line_MHz": 0.142}, "H6": {"Vzz_1e21_V_per_m2": 2.61, "asymmetry": 0.01, "isotope": "2H", "quadrupole_coupling_size_MHz": 0.181, "highest_NQR_line_MHz": 0.136}, "H7": {"Vzz_1e21_V_per_m2": 2.79, "asymmetry": 0.02, "isotope": "2H", "quadrupole_coupling_size_MHz": 0.193, "highest_NQR_line_MHz": 0.146}, "H8": {"Vzz_1e21_V_per_m2": 2.72, "asymmetry": 0.02, "isotope": "2H", "quadrupole_coupling_size_MHz": 0.188, "highest_NQR_line_MHz": 0.142}, "H9": {"Vzz_1e21_V_per_m2": 2.83, "asymmetry": 0.02, "isotope": "2H", "quadrupole_coupling_size_MHz": 0.195, "highest_NQR_line_MHz": 0.148}, "H10": {"Vzz_1e21_V_per_m2": 2.72, "asymmetry": 0.02, "isotope": "2H", "quadrupole_coupling_size_MHz": 0.188, "highest_NQR_line_MHz": 0.142}, "H11": {"Vzz_1e21_V_per_m2": 2.8, "asymmetry": 0.02, "isotope": "2H", "quadrupole_coupling_size_MHz": 0.193, "highest_NQR_line_MHz": 0.146}, "H12": {"Vzz_1e21_V_per_m2": 2.79, "asymmetry": 0.03, "isotope": "2H", "quadrupole_coupling_size_MHz": 0.193, "highest_NQR_line_MHz": 0.146}, "H13": {"Vzz_1e21_V_per_m2": 2.78, "asymmetry": 0.02, "isotope": "2H", "quadrupole_coupling_size_MHz": 0.192, "highest_NQR_line_MHz": 0.145}, "H14": {"Vzz_1e21_V_per_m2": 2.71, "asymmetry": 0.02, "isotope": "2H", "quadrupole_coupling_size_MHz": 0.187, "highest_NQR_line_MHz": 0.142}, "H15": {"Vzz_1e21_V_per_m2": 2.81, "asymmetry": 0.02, "isotope": "2H", "quadrupole_coupling_size_MHz": 0.194, "highest_NQR_line_MHz": 0.147}, "H16": {"Vzz_1e21_V_per_m2": 2.83, "asymmetry": 0.02, "isotope": "2H", "quadrupole_coupling_size_MHz": 0.196, "highest_NQR_line_MHz": 0.148}, "H17": {"Vzz_1e21_V_per_m2": 2.79, "asymmetry": 0.03, "isotope": "2H", "quadrupole_coupling_size_MHz": 0.193, "highest_NQR_line_MHz": 0.146}, "H18": {"Vzz_1e21_V_per_m2": 2.82, "asymmetry": 0.02, "isotope": "2H", "quadrupole_coupling_size_MHz": 0.195, "highest_NQR_line_MHz": 0.147}, "H19": {"Vzz_1e21_V_per_m2": 2.82, "asymmetry": 0.03, "isotope": "2H", "quadrupole_coupling_size_MHz": 0.195, "highest_NQR_line_MHz": 0.147}, "O1": {"Vzz_1e21_V_per_m2": -14.7, "asymmetry": 0.05, "isotope": "17O", "quadrupole_coupling_size_MHz": 9.08, "highest_NQR_line_MHz": 2.72}, "O2": {"Vzz_1e21_V_per_m2": 15.1, "asymmetry": 0.31, "isotope": "17O", "quadrupole_coupling_size_MHz": 9.36, "highest_NQR_line_MHz": 2.76}, "Cl1": {"Vzz_1e21_V_per_m2": 39.7, "asymmetry": 0.03, "Vzz_axis": "towards a neighbouring C", "isotope": "35Cl", "quadrupole_coupling_size_MHz": 78.5, "highest_NQR_line_MHz": 39.3}, "Cl2": {"Vzz_1e21_V_per_m2": 39.9, "asymmetry": 0.03, "Vzz_axis": "towards a neighbouring C", "isotope": "35Cl", "quadrupole_coupling_size_MHz": 78.8, "highest_NQR_line_MHz": 39.4}, "Cl3": {"Vzz_1e21_V_per_m2": 39.4, "asymmetry": 0.04, "Vzz_axis": "towards a neighbouring C", "isotope": "35Cl", "quadrupole_coupling_size_MHz": 77.8, "highest_NQR_line_MHz": 38.9}}}, "structure": {"cell": {"a": 9.487, "b": 5.862, "c": 12.893, "beta": 107.02}, "sites": [["C", "2a", 0.0145, -0.0026, 0.265], ["C", "2a", 0.0373, 0.3271, 0.8262], ["C", "2a", 0.1094, 0.1203, 0.7927], ["C", "2a", 0.107, 0.5613, 0.6847], ["C", "2a", 0.1587, 0.3826, 0.0134], ["C", "2a", 0.1753, 0.3517, 0.6467], ["C", "2a", 0.2281, 0.5722, 0.494], ["C", "2a", 0.2309, 0.1875, 0.7427], ["C", "2a", 0.2942, 0.4126, 0.59], ["C", "2a", 0.2945, 0.5, 0.0937], ["C", "2a", 0.345, 0.1971, 0.5441], ["C", "2a", 0.4286, 0.528, 0.6676], ["H", "2a", 0.0223, 0.0264, 0.7336], ["H", "2a", 0.0579, 0.1476, 0.2348], ["H", "2a", 0.0516, 0.7795, 0.1406], ["H", "2a", 0.0612, 0.6785, 0.6172], ["H", "2a", 0.1067, 0.9171, 0.3259], ["H", "2a", 0.0862, 0.2639, 0.5851], ["H", "2a", 0.1304, 0.4954, 0.4373], ["H", "2a", 0.1512, 0.0061, 0.8621], ["H", "2a", 0.1964, 0.7369, 0.5197], ["H", "2a", 0.1932, 0.6551, 0.7448], ["H", "2a", 0.2519, 0.1103, 0.4873], ["H", "2a", 0.2763, 0.0329, 0.7177], ["H", "2a", 0.3086, 0.6057, 0.45], ["H", "2a", 0.321, 0.2679, 0.8054], ["H", "2a", 0.4006, 0.0762, 0.6072], ["H", "2a", 0.4003, 0.6897, 0.6985], ["H", "2a", 0.423, 0.244, 0.4999], ["H", "2a", 0.4816, 0.42, 0.7369], ["H", "2a", 0.5109, 0.5642, 0.6256], ["O", "2a", 0.0832, 0.2478, 0.0432], ["O", "2a", 0.1492, 0.4449, 0.9139], ["Cl", "2a", 0.2926, 0.4577, 0.2289], ["Cl", "2a", 0.2983, 0.7963, 0.0677], ["Cl", "2a", 0.4524, 0.3644, 0.0723]], "relaxed_in": "r²SCAN+rVV10", "starting_structure": "a measured one from the Crystallography Open Database"}, "ground_state": {"method": "r²SCAN+rVV10", "program": "dft", "energy_above_hull_meV_per_atom": 145, "magnetic_order": "none"}, "notes_on_the_results": {"notes": ["By Löwdin's projections, Cl1's p orbital along the axis of Vzz holds 1.22 electrons, and the two across it 1.94 each on average; Cl2's p orbital along the axis of Vzz holds 1.22 electrons, and the two across it 1.93 each on average; Cl3's p orbital along the axis of Vzz holds 1.22 electrons, and the two across it 1.94 each on average. These counts move charge from anions to cations, so they compare only between sites with like neighbours, and to about 0.03 electron. In our tests such counts followed large changes of a gradient, but not always those of about 10%.", "Where the asymmetry is near 1, Vzz's sign and axis say little.", "The remaining notes are on the crystal's structure and ground state.", "Its volume ends 5% smaller than in the measured structure from which it began. The calculation leaves out thermal and zero-point expansion."]}, "run_times": {"this_property": ["r²SCAN+rVV10 single point with electric field gradients (72 atoms, 60 k-points): 51 s on 16 vCPUs (Intel Xeon).", "r²SCAN+rVV10 single point (72 atoms, 60 k-points): 44 s on 16 vCPUs (Intel Xeon).", "Together these used 25 vCPU-minutes."]}}